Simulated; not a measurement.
{"fragment": "CNH2", "formula": "CH2N", "face": "HfSi(210)", "about": "Part of a network of reactions for the thermal atomic layer deposition of HfSi on itself. The slab was cut from the crystal at rev-vdW-DF2's lattice (a = 6.878, b = 3.778, c = 5.234 Å), and is 6.0 Å thick, with its lowest 42% of atoms held and Si outermost. In rev-vdW-DF2 it had the lowest surface energy of 39 endings of 9 low-index faces that aren't polar, each in its smallest cell, at chemical potentials midway between those of the film's equilibria with its two neighbouring solids. In rev-vdW-DF2's tests of this slab with Cl, CO and an adatom, a finer k-mesh than the energies' moved an energy of adsorption by up to 0.004 eV (0.2%), a wider cell (where the site was the same) by 0.009 eV (0.5%), and more held layers by 0.07 eV (4.1%), where the percentages are of those energies' mean size.", "method": "Plane-wave PAW DFT. rev-vdW-DF2 made the structures and vibrations, from starts that learned potentials proposed, and r²SCAN+rVV10, optB88-vdW and RPBE are single points on those structures. optB88-vdW is close kin to rev-vdW-DF2, so their agreement shows little, and RPBE has no dispersion, so it binds large fragments too weakly. A star marks what is adsorbed. Each fragment is alone in its cell on a clean face, where a film that grows is crowded and rough. Energies are electronic, with no zero-point energy unless they say so. The slab is Hf24Si24, with its lowest 20 atoms held, in a cell of 1.07 nm² by 22.5 Å, with a dipole correction. Its k-mesh is 2×2 shifted for structures and 3×3 for energies, which are extrapolated from a Gaussian smearing of 0.2 eV. Each energy had a search for lower electronic states. rev-vdW-DF2's also tested for a magnet, and the other methods have spin only where it found one. Free molecules and solids were relaxed in rev-vdW-DF2 too, in cells and meshes of their own, and each method has one cutoff for them and the slab. Atoms count as bonded within 1.22 times the sum of their covalent radii plus 0.1 Å, and hollows of different stacking aren't told apart. Wavenumbers are with the slab held still, so by the reduced mass the stretch of a bond to one of its atoms is too low, by up to about half where that atom is much the lighter.", "search": "The learned potential PET-MAD relaxed 40 starts, which were made by docking it at random sites. It then tried 16 changes to the lowest. Another learned potential relaxed 96 more starts. DFT relaxed 3 of the proposed structures.", "known_errors": ["Against 9 binding energies of H, O and small molecules on Ru, Rh and Ir, derived from measurements, the mean absolute error was 0.33 eV (29% of the mean size) in rev-vdW-DF2, 0.49 (43%) in r²SCAN+rVV10, 0.33 (29%) in optB88-vdW and 0.29 (25%) in RPBE. In rev-vdW-DF2, all of them were too strong. RPBE's error is mostly that of NH₃ and two alkanes, which it binds too weakly or not at all. In rev-vdW-DF2, 7 differences between them of over 0.2 eV (0.61 on average) were 25% off, and 100% had the right sign. So rev-vdW-DF2 missed our pass mark (0.2 eV and 25%, with differences under 50% off and 85% right in sign). Trends between faces are barely tested. No measured case had a halogen, a precursor or a large ligand, or was on Mo or a compound.", "A random 75 early fragments were searched again, about three times as hard and from another seed. In rev-vdW-DF2 that found a state over 0.1 eV lower (3% of a mean formation energy) in 6 of them, by at most 0.8 eV. The larger ones among them had had about 50 to 65 starts on PET-MAD, where later ones have 112."], "formation_energy_eV": {"reaction": "CH4(g) + NH3(g) → CNH2* + 2.5 H2(g)", "rev-vdW-DF2": 1.18, "r²SCAN+rVV10": 1.36, "optB88-vdW": 1.17, "RPBE": 1.98, "range": "0.81 eV, 57% of their mean size (0.19 eV without RPBE)", "signs": "agree"}, "in_rev-vdW-DF2": {"bonded": "C to 2 Hf and 1 Si; N to 1 Hf", "bonds_to_the_slab_Å": {"C1–Si(s)": [1.89], "C1–Hf(s)": [2.16, 2.32], "N2–Hf(s)": [2.32]}, "own_bonds_Å": {"C1–N2": 1.44, "N2–H3": 1.02, "N2–H4": 1.02}, "bader_charge_e": -1.4, "bader_charges_e": {"C1": -1.04, "N2": -1.11, "H3": 0.38, "H4": 0.39}, "work_function_eV": {"clean": 4.4, "with_it": 3.92}, "d_band_centre_of_the_bonded_atoms_when_clean_eV": 1.42, "largest_move_of_a_slab_atom_Å": 0.17, "wavenumbers_cm-1": "189 252 397 429 479 593 814 1109 1111 1563 3334 3420", "poses_and_their_eV_above_it_on_the_structures_mesh": [["C to 2 Hf and 1 Si; N to 1 Hf", 0.0], ["C to 2 Hf and 1 Si; N to 1 Hf", 0.1]], "structure_Å": "C1 0.00 0.00 0.80; N2 -1.08 -0.08 1.74; H3 -1.17 0.67 2.43; H4 -1.19 -1.00 2.19; Hf(s) 0.97 -1.12 -0.77; Hf(s) -1.99 0.23 -0.37; Si(s) 0.34 1.69 0.04"}, "run_times": ["a search for a fragment's poses with the learned potential PET-MAD (52 atoms): 66 s on 16 vCPUs (AMD EPYC).", "relaxations with a learned potential, and not DFT (52 atoms): 11 s on one shared H100.", "rev-vdW-DF2 relaxation of a slab, 4 runs (48 to 52 atoms): 69 to 144 s each on 16 vCPUs (Intel Xeon).", "rev-vdW-DF2 single point on a slab, with a search for lower electronic states, 3 runs (48 to 52 atoms): 25 to 314 s each on 16 vCPUs (Intel Xeon).", "r²SCAN+rVV10 single point on a slab, with a search for lower electronic states, 2 runs (48 to 52 atoms): 90 to 317 s each on 16 vCPUs (AMD EPYC).", "optB88-vdW single point on a slab, with a search for lower electronic states, 2 runs (48 to 52 atoms): 50 to 86 s each on 16 vCPUs (AMD EPYC).", "RPBE single point on a slab, with a search for lower electronic states, 2 runs (48 to 52 atoms): 24 to 32 s each on 16 vCPUs (AMD EPYC).", "rev-vdW-DF2 force constants of an adsorbate by finite differences in the DFT code (52 atoms): 462 s on 16 vCPUs (Intel Xeon)."]}